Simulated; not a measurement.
{"formula": "CuInW2O8", "space_group": "C2/c", "property": "point defect", "of": {"defect": "O vacancy", "site": ["O", "8f", 0.1292, 0.3178, 0.1024]}, "method": {"name": "HSE06 supercell at one k-point, with the atoms held where r²SCAN left them after a search in PBEsol, and corrected for its size", "program": "VASP 6.6.1, with our DFT code for the band gap and the permittivities, and pydefect 0.10.1 for the correction", "known_error": "Seven anion vacancies' levels were 0.5 eV from measured ones on average."}, "notes": ["VASP then ran HSE06 on three of the defect's structures and on the perfect cell, with the atoms held. Those are the states that were stable in r²SCAN or might become so, and the hybrid hasn't tested any other charge. The valence-band top is the perfect cell's highest level, moved by r²SCAN's step from its k-point to the true top, and the gap of 1.7 eV is HSE06's by our DFT code. These values leave out spin–orbit coupling, which hardly changes the ground state's gap.", "The remaining notes are on the crystal's structure and ground state.", "r²SCAN puts Cu's and Ag's filled d levels too high, so such a compound's gap is typically 0.8 to 1.5 eV too narrow, and can close."], "caution": "Some of these results are doubtful; see the notes after them.", "values": {"host_band_gap_eV": 1.68, "stable_charges": [2, 0], "further_charges_may_be_stable": true, "transition_levels": [{"charges": "+2/0", "above_valence_band_eV": 0.42, "below_conduction_band_eV": 1.27}]}, "structure": {"cell": {"a": 9.583, "b": 11.667, "c": 4.97, "beta": 91.46}, "sites": [["Cu", "4e", 0, 0.1554, 0.25], ["In", "4e", 0, 0.6619, 0.25], ["W", "8f", 0.2412, 0.0883, 0.7474], ["O", "8f", 0.1187, 0.1877, 0.5963], ["O", "8f", 0.1292, 0.3178, 0.1024], ["O", "8f", 0.1454, 0.4474, 0.5618], ["O", "8f", 0.1419, 0.0502, 0.0563]], "relaxed_in": "r²SCAN", "starting_structure": "a measured one from the Crystallography Open Database"}, "ground_state": {"method": "r²SCAN", "program": "our DFT code", "energy_above_hull_meV_per_atom": 0, "magnetic_order": "none"}, "notes_on_the_results": {"notes": ["Charges from +2 to 0 were calculated, in a supercell of 96 atoms whose images lie 9.9 Å apart. There, at one mean-value k-point, away from Γ, VASP relaxed nine defect structures with PBEsol, and then, with r²SCAN, the best at each charge that the defect held. A relaxation stops, often at its first step in the second functional, once it is predicted to gain under 4 meV more in the first or 8 meV in the second, and that gain is counted. One that runs out of steps may have up to 50 meV left. The size correction (after Kumagai and Oba) uses a static permittivity of 14 to 22 by axis. Of three sites it is on the one that is lowest at a charge of +2, by 0.15 and 0.22 eV in PBEsol. Its other charges were started only there, and on another site its levels may differ. Of the four sites that O has, only three were calculated.", "As the Fermi level rises through the gap, the defect's charge goes from +2 to 0. (+2/0) lies 0.42 eV above the valence-band top and 1.27 eV below the conduction-band bottom. It takes more than one electron at once (negative U), and there the charge +1 lies 0.23 eV higher. No negative state was found to be stable in the gap.", "Counting from the valence-band top, the study from r²SCAN's energies, in the same gap, has (+2/0) at 0.48 eV.", "At a charge of +2, its nearest W (at first 1.80 Å away) moves about 0.5 Å outwards, and its nearest In (at first 2.13 Å away) moves about 0.1 Å outwards. At a charge of 0, its nearest W (at first 1.80 Å away) moves about 0.2 Å outwards, and its nearest In (at first 2.13 Å away) moves about 0.8 Å inwards.", "At a charge of +1, HSE06 leaves a force of 0.7 eV/Å, net of any in the perfect cell, on an atom of a localised state that misses being stable by 0.23 eV, so that state might gain up to some tenths of an eV by relaxing.", "No run was made at a negative charge, since the search stops where PBEsol shows no level of the defect's own for more electrons, so such a state isn't ruled out."]}, "run_times": {"this_property": ["Our DFT code, r²SCAN single point (24 atoms, 36 k-points): 14 s on 4 vCPUs (AMD EPYC).", "Our DFT code, HSE06 single point with band energies (24 atoms, 54 k-points, bands at 4 k-points): 4.3 min on 16 vCPUs (AMD EPYC).", "Our DFT code, r²SCAN single point with band energies (24 atoms, 90 k-points, bands at 4 k-points): 10 s on 16 vCPUs (AMD EPYC).", "Our DFT code, r²SCAN DFPT Γ-point phonons, permittivity and Born charges with their ground state (24 atoms, 80 k-points, further k-points of its own for the field's response): 4.9 min on 16 vCPUs (AMD EPYC).", "pydefect, finite-size charge corrections, 10 runs: 2 s each on 4 vCPUs (Intel Xeon), summing to 20 s.", "Its runs, timed or not, include those on the perfect crystal, and the semilocal search for the defect's structures."]}}